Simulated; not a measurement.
{"formula": "CaLaIn2", "space_group": "P4/mmm", "property": "Bader charges", "method": {"name": "r²SCAN, with Bader's analysis of the density", "program": "our DFT code", "known_error": "In our tests on over 100 crystals, our DFT code's and VASP's mean charges of an element differed by 0.01 e in the median, and by about 0.3 e at most, in perchlorates, where our DFT code's match a calculation with all the electrons."}, "notes": ["A Bader charge is not an oxidation state: in a salt it's usually smaller, and in an alloy it also counts how the atoms share the space.", "Our own script averages the atoms' charges, and gives any maximum of the density on a bond between two like atoms of a non-metal or metalloid to those atoms.", "Electrons between the atoms, as in an electride, count as an atom's unless the density has a maximum there."], "structure": {"cell": {"a": 5.481, "c": 4}, "sites": [["Ca", "1a", 0, 0, 0], ["La", "1c", 0.5, 0.5, 0], ["In", "2e", 0, 0.5, 0.5]], "relaxed_in": "r²SCAN", "starting_structure": "a calculated one from the Alexandria database"}, "values": {"mean_charges_e": {"Ca": 1.32, "La": 1.22, "In": -1.27}, "mean_basin_volumes_Å3": {"Ca": 16.0, "La": 26.2, "In": 39.0}}, "ground_state": {"method": "r²SCAN", "program": "our DFT code", "energy_above_hull_meV_per_atom": 18, "magnetic_order": "none"}, "notes_on_the_results": {"notes": ["The remaining notes are on the crystal's structure and ground state.", "The crystal's relaxation began in space group Cmmm with 4 atoms in the primitive cell, and ended within 0.03 Å of the higher symmetry of space group P4/mmm.", "Another structure of this formula, one built by analogy with a form of CaCeIn₂, in space group Fm-3m, lies 11 meV per atom below the crystal."]}, "run_times": {"this_property": ["Our DFT code, r²SCAN single point with Bader charges (4 atoms, 1,728 k-points): 61 s on 4 vCPUs (Intel Xeon)."]}}